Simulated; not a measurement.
{"series": "Ions by the loss of X from Zr(NHMe2)X4, in the gas", "what_changes": "the ligand X", "about": "These values are gathered from the members' own records, and the series may have further members that aren't given here. A pair of members is compared in the methods that have both. The methods disagree on it if two put it in opposite orders, each by more than any stated margin, and it's otherwise too close to tell if one is within that margin. Signs are counted likewise. A percentage is null where the mean size is within the margin. Agreement between methods doesn't show that they're right.", "quantities": [{"quantity": "the threshold at 0 K of dissociative attachment, with the electron on what is lost, in eV"}, {"quantity": "the threshold at 0 K of dissociative ionisation, in eV", "methods_and_checks": ["A threshold is the least energy that an electron has to bring for the parts at rest, with no barrier or resonance calculated, and a negative one means that the step gives out energy. Single points in PySCF, in a triple-zeta basis with diffuse functions (quadruple zeta for CCSD(T)), on ωB97X-D3(BJ) structures, with a shared spin–orbit shift and, unless the value is vertical, zero-point energy. A member may never have been made. Each ion has the lowest form that any start reached. Other isomers weren't searched for, and may lie lower. The check that follows covers only the members that are marked as within it. On 16 measured thresholds of dissociative ionisation (of halomethanes, three hydrides and three carbonyls), ωB97M-V is off by a mean of 0.25 eV (2.1%), which passes the limit of 3% that was set beforehand, as do its trends."], "members": [{"member": "e⁻ + ZrF4(NHMe2) → ZrF3(NHMe2)⁺ + F + 2 e⁻ (X = F)", "ωB97M-V": 12.44, "PBE0-D3(BJ)": 12.24, "r²SCAN-D4": 12.4, "B2GP-PLYP-D3(BJ)": 12.41}, {"member": "e⁻ + ZrCl4(NHMe2) → ZrCl3(NHMe2)⁺ + Cl + 2 e⁻ (X = Cl)", "ωB97M-V": 10.68, "PBE0-D3(BJ)": 10.57, "r²SCAN-D4": 10.63, "B2GP-PLYP-D3(BJ)": 10.64}, {"member": "e⁻ + Zr(OMe)4(NHMe2) → Zr(OMe)3(NHMe2)⁺ + OCH3 + 2 e⁻ (X = OMe, methoxo)", "ωB97M-V": 8.97, "PBE0-D3(BJ)": 8.75, "r²SCAN-D4": 8.78, "B2GP-PLYP-D3(BJ)": 8.95}], "agreement": {"margin": 0.05, "all methods": {"on_each_member's_sign": {"agree": 3, "disagree": 0}, "on_each_pair's_order": {"agree": 3, "disagree": 0}}, "PBE0-D3(BJ) against ωB97M-V": {"on_each_member's_sign": {"agree": 3, "disagree": 0}, "on_each_pair's_order": {"agree": 3, "disagree": 0}, "mean_difference": -0.177, "mean_absolute_difference_as_percent_of_the_mean_size": 1.7, "mean_absolute_difference_in_changes_between_members_as_percent_of_their_mean_size": 3.2}, "r²SCAN-D4 against ωB97M-V": {"on_each_member's_sign": {"agree": 3, "disagree": 0}, "on_each_pair's_order": {"agree": 3, "disagree": 0}, "mean_difference": -0.0933, "mean_absolute_difference_as_percent_of_the_mean_size": 0.9, "mean_absolute_difference_in_changes_between_members_as_percent_of_their_mean_size": 4.3}, "B2GP-PLYP-D3(BJ) against ωB97M-V": {"on_each_member's_sign": {"agree": 3, "disagree": 0}, "on_each_pair's_order": {"agree": 3, "disagree": 0}, "mean_difference": -0.03, "mean_absolute_difference_as_percent_of_the_mean_size": 0.3, "mean_absolute_difference_in_changes_between_members_as_percent_of_their_mean_size": 0.6}}}, {"quantity": "the threshold at 0 K of dissociative attachment, with the electron on what remains, in eV"}]}